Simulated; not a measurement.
{"formula": "ZnAlBS4", "space_group": "I-4", "property": "large polarons", "method": {"name": "r²SCAN, by Fröhlich's model and Feynman's solution of it, from the band masses, the Born charges and the vibrations at Γ", "program": "dft", "known_error": "In our tests on six simple semiconductors and halides, the electrons' coupling lay within 20% of the value that follows from measurements in five (listed by Devreese, arXiv:cond-mat/0004497) and was half of it in CuCl (whose measured phonon we took from memory), and holes, edges of d or f bands and compounds of Pb, Bi or Po weren't tested."}, "notes": ["Masses are in electron masses, at the polar phonons' energy from each band edge, and α is the Fröhlich coupling. The model leaves out short-range forces, which can trap a carrier whatever its α.", "Here k is in the reciprocal vectors of the cell that is given.", "The remaining notes are on the crystal's structure and ground state.", "The gap in r²SCAN is typically 20 to 30% too narrow, by our tests."], "values": {"electron_frohlich_coupling": 0.825, "electron_polaron_binding_meV": 38, "electron_polaron_mass_m_e": 0.59, "hole_frohlich_coupling": 1.33, "hole_polaron_binding_meV": 62, "hole_polaron_mass_m_e": 1.6, "mean_longitudinal_polar_phonon_meV": 46}, "structure": {"cell": {"a": 5.352, "c": 9.155}, "sites": [["Zn", "2a", 0, 0, 0], ["Al", "2b", 0, 0, 0.5], ["B", "2c", 0, 0.5, 0.25], ["S", "8g", 0.213, 0.2765, 0.36]], "relaxed_in": "r²SCAN", "starting_structure": "a calculated one, made by putting other elements into a structure from the Materials Project or the Crystallography Open Database and relaxing it with the learned potential PET-OMat"}, "ground_state": {"method": "r²SCAN", "program": "dft", "energy_above_hull_meV_per_atom": 28, "magnetic_order": "none"}, "notes_on_the_results": {"notes": ["ε∞ is 5.15 and ε₀ is 7.72, and 1/ε∞ − 1/ε₀, as a mean over directions, is 0.0645. The longitudinal polar modes that screen most lie between 16 and 84 meV. One mean stands for them only roughly.", "Electrons, at Γ: the conductivity mass is 0.51, and α uses ⟨√m⟩² = 0.51. Summed over the polar modes, α is 0.82, and with a mean phonon of 46 meV the length √(ħ/2mω) is 12.8 Å. The polaron is bound by 38.3 meV, and its mass is 0.59.", "Holes, at a point near k = (0.54, 0.05, 0): the conductivity mass is 1.3, and α uses ⟨√m⟩² = 1.3. Summed over the polar modes, α is 1.33, and with a mean phonon of 46 meV the length √(ħ/2mω) is 7.9 Å. The polaron is bound by 62.3 meV, and its mass is 1.6. Another valley at the zone-boundary point k = (0.5, 0.5, 0), 0.06 eV further from the gap, is left out."]}, "run_times": {"this_property": ["r²SCAN DFPT Γ-point phonons, permittivity and Born charges with their ground state (7 atoms, 75 k-points, further k-points of its own for the field's response): 27 s on 4 vCPUs (Intel Xeon 6975P-C).", "r²SCAN single point with band energies, 6 runs (7 atoms, 75 k-points): from 3 s (bands at 10 k-points) to 32 s (bands at 197 k-points) on 4 vCPUs (Intel Xeon), summing to 58 s.", "Together these used 5.7 vCPU-minutes."]}}